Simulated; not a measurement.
{"formula": "Sc4Zr5", "space_group": "I4/mmm", "property": "relaxed structure and formation energy", "method": {"name": "r²SCAN", "program": "dft", "known_error": "On alloys and other crystals with few anions or none in our tests, it missed measured formation enthalpies by 0.05 eV per atom and volumes by 1.5% on average. Its competing phases and elements may have used any of our builds. Put on one zero, their energies agreed within 0.13 meV per atom in nine of ten, but about one magnetic run in fifty ended in another state."}, "notes": ["A learned potential took the relaxation's first steps, and DFT finished it. No distortion of lower symmetry was looked for, except any that an order of spins or orbitals brings, so the crystal may be unstable against one.", "The hull is built from a list of measured and predicted phases of these elements, in the same method. Most of those were relaxed by a learned potential and then loosely by DFT, which in a few left the potential's cell as it was.", "In our tests the cohesive energies of 22 transition metals missed by 0.4 eV per atom on average, and a compound carries its elements' errors in proportion.", "The states at the Fermi level are averaged over about 0.1 eV.", "A label such as Zr1 counts that element's sites, in the structure's order.", "The formation energy is relative to hcp Sc (ferromagnetic in r²SCAN, unlike the real metal; the moments lower that metal by about 40 meV per Sc atom) and ω-Zr (lower in r²SCAN than its usual form).", "Our list of phases has no other structure of this formula, so none was compared."], "values": {"formation_energy_eV_per_atom": 0.055, "energy_above_hull_meV_per_atom": 67, "cohesive_energy_eV_per_atom": 4.9, "band_gap_eV": 0.0, "states_at_fermi_level_per_eV_per_atom": 1.37, "unenhanced_sommerfeld_coefficient_mJ_per_K2_per_mol_of_atoms": 3.23, "density_g_per_cm3": 4.92, "volume_Å3_per_atom": 23.83, "magnetic_order": "none", "dimensions_of_bonding": 3, "is_polar": false, "nearest_neighbours_Å": {"Sc–Zr": 3.16, "Zr–Zr": 3.18}, "neighbours": {"Sc": "7 Zr (1 at 3.16, 4 at 3.19 and 2 at 3.26 Å) and 5 Sc (4 at 3.31 and 1 at 3.39 Å) [cuboctahedron]", "Zr1": "4 Sc at 3.16 Å and 8 Zr at 3.20 Å [cuboctahedron]", "Zr2": "6 Zr (2 at 3.18, 2 at 3.20 and 2 at 3.28 Å) and 6 Sc (4 at 3.19 and 2 at 3.26 Å) [cuboctahedron]"}, "lowest_mixture_of_other_formulas": [{"formula": "ScZr8", "space_group": "P6/mmm", "share_of_atoms": 0.625, "formation_energy_eV_per_atom": -0.02, "structure_is_by_analogy": true}, {"formula": "Sc", "share_of_atoms": 0.375}], "energy_above_that_mixture_meV_per_atom": 67}, "structure": {"cell": {"a": 9.702, "c": 4.556}, "sites": [["Sc", "8i", 0.3255, 0, 0], ["Zr", "2a", 0, 0, 0], ["Zr", "8h", 0.3362, 0.3362, 0]], "relaxed_in": "r²SCAN", "before_relaxation": {"source": "a calculated one from the Alexandria database", "space_group": "I4/mmm", "cell": {"a": 9.658, "c": 4.54}, "sites": [["Sc", "8i", 0.3257, 0, 0], ["Zr", "2a", 0, 0, 0], ["Zr", "8h", 0.3355, 0.3355, 0]]}}, "notes_on_the_results": {"notes": ["The relaxed crystal is itself among the listed phases, one from Alexandria.", "No lower state came from starting with parallel or opposed spins."]}, "run_times": {"relaxation_and_ground_state": ["The learned potential PET-MAD, first guess at the structure, which DFT may not use (9 atoms): 15 s on 4 vCPUs (AMD EPYC).", "r²SCAN single point, 16 runs: from 9 s (9 atoms, 160 k-points, light settings) to 48 s (9 atoms, 160 k-points, spin-polarised, light settings) on 4 vCPUs (AMD EPYC), summing to 5.5 min.", "r²SCAN single point, 2 runs (spin-polarised, light settings): 16 s (9 atoms, 160 k-points) and 27 s (18 atoms, 96 k-points) on 16 vCPUs (AMD EPYC).", "r²SCAN relaxation (9 atoms, 180 k-points, 5 steps): 15 s on 4 vCPUs (AMD EPYC).", "r²SCAN single point with band energies (9 atoms, 192 k-points, bands at 129 k-points): 8 s on 16 vCPUs (AMD EPYC).", "Together these used 38 vCPU-minutes."]}}